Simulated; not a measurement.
{"formula": "CsInCl3", "space_group": "I4/m", "property": "the band gap in LAK, TASK, mTASK or HLE17, semilocal stand-ins for a hybrid", "method": {"name": "a meta-GGA made for gaps, starting from the crystal as relaxed in r²SCAN+rVV10", "program": "VASP 6.6.1", "settings": {"functional": "mTASK"}, "in_general": "Each meta-GGA is self-consistent on the ground state's structure and magnetic order, without spin–orbit coupling. Against measured gaps, our mean signed errors for s–p semiconductors and for insulators over 4.5 eV were: TASK +0.1 and −0.5 eV, mTASK +0.4 and +0.5, LAK −0.2 and −2.4, HLE17 −0.3 and −1.7, and r²SCAN −0.6 and −2.5. All were low for oxides with empty d shells, and TASK averaged −0.7 in oxides and fluorides. VASP gives the levels, and our own scripts find the band edges. Any check in GPAW calls Libxc through a wrapper of our own for LAK and HLE17, and makes some of its PAW files afresh."}, "structure": {"cell": {"a": 16.86, "c": 10.983}, "sites": [["Cs", "4d", 0, 0.5, 0.25], ["Cs", "16i", 0.1095, 0.2113, 0.2206], ["In", "2a", 0, 0, 0], ["In", "2b", 0, 0, 0.5], ["In", "8h", 0.0915, 0.6927, 0], ["In", "8h", 0.2451, 0.4165, 0], ["Cl", "4e", 0, 0, 0.2704], ["Cl", "8h", 0.048, 0.8358, 0], ["Cl", "8h", 0.0513, 0.3523, 0], ["Cl", "8h", 0.1368, 0.5521, 0], ["Cl", "8h", 0.2349, 0.7394, 0], ["Cl", "8h", 0.3631, 0.5619, 0], ["Cl", "16i", 0.0929, 0.698, 0.2328]], "relaxed_in": "r²SCAN+rVV10", "starting_structure": "a calculated one from the Open Quantum Materials Database"}, "values": {"band_gap_in_mTASK_in_eV": null, "excess_of_the_least_direct_gap_over_the_band_gap_in_mTASK_in_eV": null}, "notes_on_the_results": {"notes": ["Band gap in mTASK, by VASP, on the structure that r²SCAN+rVV10 gave: not settled, since the electrons did not reach self-consistency. VASP's last run ended with a residual of 0.183 in the density, where under 0.02 is needed."]}, "run_times": {"this_calculation": ["VASP, mTASK ground state and band-edge search, with its SCF unconverged (50 atoms, 3×3×3 k-mesh): 6.8 h on 16 vCPUs (AMD EPYC)."]}}